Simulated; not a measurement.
{"formula": "Ti4Ni3Ga", "space_group": "R-3m", "property": "magnetic ground state among collinear orders", "method": {"name": "r²SCAN", "program": "dft", "known_error": "On metals with no moment on V to Ni or in an f shell in our tests, it told rightly whether a magnet has a net moment or is an antiferromagnet in 4 of 7, gave moments to 7 of 18 that have no magnetic order, and made weak magnets' moments several times too large. Its competing phases and elements may have used any of our builds. Put on one zero, their energies agreed within 0.13 meV per atom in nine of ten, but about one magnetic run in fifty ended in another state."}, "notes": ["The moments are spins alone, and a site's is that within a sphere whose radius is about 0.4 of its atom's shortest bond.", "A label such as Ti1 counts that element's sites, in the structure's order.", "Plain r²SCAN's moments in the antiferromagnetic metals that we tested were about right where the measured ones are large, but 1 to 2 μB too high where those are about 2 μB or less. Plain r²SCAN also gives moments, small or large, to many metals that have no magnetic order."], "caution": "Some of these results are doubtful; see the notes after them.", "values": {"magnetic_order": "antiferromagnetic", "kind_of_order_is_decided_in_this_method": true, "net_moment_μB_per_formula_unit": 0.0, "site_moments_μB": {"Ti1": [0.06, -0.06], "Ti2": [0.72, -0.72], "Ni1": [0.25, -0.25], "Ni2": [0.18, -0.18]}, "list_of_orders": [{"order": "the ground state's order (spins opposed in none of the Ni1–Ti2 pairs at 2.59 Å, none of the Ti2–Ti2 pairs at 2.89 Å, none of the Ni1–Ni2 pairs at 3.21 Å and all of the Ni2–Ni2 pairs at 3.82 Å)", "energy_meV_per_magnetic_atom": -6.8}, {"order": "parallel spins", "energy_meV_per_magnetic_atom": 0}, {"order": "spins opposed in 1/3 of the Ti2–Ti2 pairs at 2.89 Å (0.5 μB on Ti and no moment on Ni)", "energy_meV_per_magnetic_atom": 11.8}]}, "structure": {"cell": {"a": 4.302, "c": 20.944}, "sites": [["Ti", "6c", 0, 0, 0.1171], ["Ti", "6c", 0, 0, 0.3686], ["Ni", "3a", 0, 0, 0], ["Ni", "6c", 0, 0, 0.2359], ["Ga", "3b", 0, 0, 0.5]], "relaxed_in": "r²SCAN", "starting_structure": "a calculated one from the Alexandria database"}, "ground_state": {"method": "r²SCAN", "program": "dft", "energy_above_hull_meV_per_atom": 70}, "notes_on_the_results": {"notes": ["By their coarse meshes of k-points, the list's energies can be several meV off.", "Spins are parallel out to 5.18 Å, and opposed in all of the Ti2–Ti2 pairs at 5.50 Å and in none at 6.73 Å. The spins form (001) layers 1.5 to 5.5 Å apart, two up and two down.", "This is the lowest state found from 13 collinear starts. The list's distances and energies, per magnetic atom, are from rougher runs with fewer k-points, on the structure relaxed from parallel spins. With the full k-points, and relaxed only where that promised a gain, this state lies 4.5 meV per magnetic atom below parallel spins. Relaxing this order promised next to no gain, so its structure is the one to which the parallel start relaxed. The list leaves out further states, from +15.5 up. The atoms that count as magnetic here are half of the Ti."]}}